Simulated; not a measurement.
{"formula": "Cu2NiTi3(PO4)6", "space_group": "P1", "property": "refractive index and optical absorption", "method": {"name": "r²SCAN+U by independent particles, moved to HSE06's gap, without excitons, local fields, phonons or spin–orbit coupling", "program": "dft", "known_error": "We have no test on magnets, and in our tests on 54 other crystals with direct gaps over 1.2 eV, it missed the refractive index measured below the gap by 3% on average."}, "notes": ["The onsets share the error of HSE06's gap. In our tests on 44 magnetic insulators of 3d metals, HSE06 missed the measured gap, mostly an edge of absorption, by 0.7 eV on average, and was usually too wide.", "Coordinates of k are in the reciprocal axes of the conventional cell.", "The remaining notes are on the crystal's structure and ground state.", "r²SCAN binds monovalent Cu in oxides too weakly against divalent Cu and the metal, by about 0.1 eV for each Cu atom in our test against measurement. So it makes Cu₂O unstable against CuO and Cu, though the real one is stable.", "r²SCAN+U can choose the wrong magnetic order, or give one to a crystal that really has none."], "caution": "Some of these results are doubtful; see the notes after them.", "structure": {"cell": {"a": 8.308, "b": 8.317, "c": 8.567, "alpha": 118.23, "beta": 92.03, "gamma": 118.4}, "sites": [["Cu", "1a", 0, 0, 0], ["Cu", "1a", 0.4965, 0.9941, 0.4913], ["Ni", "1a", 0.8608, 0.2757, 0.1366], ["Ti", "1a", 0.1355, 0.7024, 0.8448], ["Ti", "1a", 0.3549, 0.2829, 0.6409], ["Ti", "1a", 0.6388, 0.698, 0.3423], ["P", "1a", 0.045, 0.781, 0.2402], ["P", "1a", 0.2521, 0.5122, 0.4581], ["P", "1a", 0.4444, 0.1991, 0.9589], ["P", "1a", 0.5529, 0.78, 0.0263], ["P", "1a", 0.7451, 0.4655, 0.5227], ["P", "1a", 0.9494, 0.1954, 0.7396], ["O", "1a", 0.0209, 0.5702, 0.1822], ["O", "1a", 0.0466, 0.8168, 0.0769], ["O", "1a", 0.0993, 0.3212, 0.2695], ["O", "1a", 0.1065, 0.1795, 0.6578], ["O", "1a", 0.1869, 0.6298, 0.6147], ["O", "1a", 0.2425, 0.0234, 0.9469], ["O", "1a", 0.2435, 0.9733, 0.404], ["O", "1a", 0.341, 0.4227, 0.5277], ["O", "1a", 0.3818, 0.7919, 0.9733], ["O", "1a", 0.4107, 0.1619, 0.7634], ["O", "1a", 0.413, 0.6955, 0.4388], ["O", "1a", 0.4832, 0.4222, 0.1151], ["O", "1a", 0.5037, 0.5511, 0.8774], ["O", "1a", 0.5649, 0.8143, 0.22], ["O", "1a", 0.5842, 0.2983, 0.5586], ["O", "1a", 0.6029, 0.1729, 0.9955], ["O", "1a", 0.6736, 0.5811, 0.4712], ["O", "1a", 0.7477, 0.9478, 0.0345], ["O", "1a", 0.7509, 0.0222, 0.5772], ["O", "1a", 0.8025, 0.3402, 0.3745], ["O", "1a", 0.8793, 0.7972, 0.3068], ["O", "1a", 0.9036, 0.6543, 0.7176], ["O", "1a", 0.9529, 0.16, 0.8976], ["O", "1a", 0.9918, 0.4229, 0.806]], "relaxed_in": "r²SCAN+U (U = 2.4 eV on Ni and 1.4 eV on Ti)", "starting_structure": "a calculated one from the Materials Project"}, "values": {"refractive_index_at_long_wavelengths": 1.83, "electronic_permittivity": 3.35, "refractive_index_at_589_nm": 1.89, "refractive_index_at_589_nm_by_polarisation": {"at 40° from c": 1.81, "at 53° from a": 1.9, "at 26° from b": 1.95}, "birefringence_at_long_wavelengths": 0.102, "birefringence_at_589_nm": 0.137, "abbe_number": null, "onset_of_direct_absorption_at_1_per_μm_eV": 2.68, "onset_above_band_gap_eV": 0.28, "onset_of_direct_absorption_at_10_per_μm_eV": 4.99, "direct_absorption_at_589_nm_per_μm": 0, "efficiency_of_an_ideal_solar_cell_0.5_μm_thick_by_direct_absorption_percent": 6.7}, "ground_state": {"method": "r²SCAN+U", "program": "dft", "energy_above_hull_meV_per_atom": 43, "magnetic_order": "ferrimagnetic"}, "notes_on_the_results": {"notes": ["Every transition is moved up by 1.97 eV, which makes the least direct gap 2.66 eV, as in HSE06. The band gap in HSE06 is 2.40 eV, and without a phonon or the flip of a spin nothing is absorbed between the two.", "The transition across r²SCAN+U's least direct gap, at the zone-boundary point k = (0.5, 0, 0), is forbidden or nearly so: its Kane energy 2|p|²/m is under 0.01 eV. No transition at that point up to 3.0 eV higher has a mean Kane energy of 1 eV.", "Some polarisation reaches 1 per μm at 2.67 eV, and at 3.05 eV all of them do, a spread of 0.38 eV. The first polarisation lies at 36° from a and the last at 38° from c, 69° apart. In between, the strongest absorption falls back to 0.36 per μm, at 2.84 eV.", "Up to 10 eV, the mean ε₂, smoothed by 0.1 eV, has peaks of 0.67 at 3.5 eV, 2.7 at 6.0 eV and 1.8 at 9.2 eV.", "The mean index rises by 0.0697 from 656 to 486 nm, for an Abbe number of 12.8, which doesn't count, since the crystal absorbs at or near those wavelengths.", "Sunlight (AM1.5G) offers 7.5 mA/cm² above the band gap of 2.40 eV, of which a film 500 nm thick on a mirror, with no reflection at its front, absorbs 3.5 by direct transitions. With only the radiative loss of a perfect absorber with that gap, a film's efficiency would be 6.7%. That is as uncertain as the absorption near the edge.", "The shift exceeds the gap that it corrects, so the strength of the absorption near the edge is uncertain. Where that absorption is strong, the index is uncertain too, even at long wavelengths. In a magnet one shift for all transitions is crude, and those within an ion's own shell, which colour many such crystals, are missing.", "The remaining notes are on the crystal's structure and ground state.", "The crystal's relaxation began in space group R3 with 36 atoms in the primitive cell, and didn't keep that symmetry.", "The crystal has moments on Cu, which has no U, and in our tests on such compounds the gap in r²SCAN+U was typically a third of HSE06's."]}, "run_times": {"this_property": ["HSE06 single point with band energies (36 atoms, 3×3×3 k-mesh, bands at 8 k-points, spin-polarised): 2.0 min on 32 vCPUs (AMD EPYC).", "r²SCAN+U single point with independent-particle optics (36 atoms, 5×5×5 k-mesh, 251 bands, k·p interpolation between the k-points, spin-polarised): 9.1 min on 16 vCPUs (AMD EPYC).", "r²SCAN+U single point with independent-particle optics (36 atoms, 5×5×5 k-mesh, 1 k-point for the optics, 65 empty bands, spin-polarised): 5.6 min on 16 vCPUs (AMD EPYC).", "Together these used 5.0 vCPU-hours."]}}